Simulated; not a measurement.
{"formula": "Cs5CaNi4F15", "space_group": "P6_3/mmc", "property": "orbital make-up of the electronic states", "method": {"name": "r²SCAN+U (U = 2.4 eV on Ni), with Löwdin's projections of the states", "program": "our DFT code", "known_error": "In our tests on eleven compounds of Cr to Ni, VASP's U, which acts on other orbitals than our DFT code's, gave the d states 1 to 9 points more of the valence edge, in one made the lowest empty state another band's, and moved the d states' centre up by up to 0.4 eV and the anion's p down by up to 0.6 in the five where those were compared, while another choice of orbitals often changes a share by 10 to 60% of itself."}, "notes": ["Our DFT code projects the states on free atoms' orbitals, made orthogonal by Löwdin's method, and our own script averages over energy, so counts and shares are approximate.", "A shell's centre is the mean energy of the middle 80% of its filled states, over all its element's atoms, and its marks are the means around their 10% and 90% points. Its count includes its share of the bonds, so a formally empty shell has one too.", "What a shell has below the lowest energy that is counted, as in the 2s bands of N, O and F, is left out, so its count can be short.", "Energies are from the valence-band top, and states are counted down to −12 eV, or −17 for Cs 5p. A shell may have gaps between its marks, so its centre is a mean and needn't be a level. Weight in a distant band can pull a mark far out, and the centre too.", "The U lowers the filled states of the shell that it acts on and raises the empty ones, so these figures depend on its size.", "The shares of the highest filled and the lowest empty state are means over any states that are degenerate with them. Those within 0.3 eV can differ, since a flatter band nearby can outweigh that state.", "The rest of the states lies in shells that aren't named, such as most elements' outer s, or in no orbital, as between the atoms. Most metals' empty p shells aren't projected on, so their neighbours' counts and shares take in part of that weight.", "The empty d shell of Ca is projected on for the shares, and not for the counts.", "The empty d shell of Cs isn't projected on, so the other atoms' shares take in part of that weight.", "The d shell of Ca is wide enough to take in part of the neighbours' states, so its weight in the filled states can be too high.", "These states are calculated without spin–orbit coupling, which would split Cs 5p.", "The remaining notes are on the crystal's structure and ground state.", "In our tests on five chlorides and bromides, the gap in r²SCAN with a U was up to 1.5 eV too narrow. We have tested no fluoride, whose gap may be several eV too narrow.", "r²SCAN+U can choose the wrong magnetic order, or give one to a crystal that really has none."], "caution": "The crystal's structure or ground state is in some doubt; see the notes after the results.", "structure": {"cell": {"a": 6.226, "c": 25.256}, "sites": [["Cs", "2c", "1/3", "2/3", 0.25], ["Cs", "4e", 0, 0, 0.1555], ["Cs", "4f", "1/3", "2/3", 0.058], ["Ca", "2a", 0, 0, 0], ["Ni", "4f", "1/3", "2/3", 0.5913], ["Ni", "4f", "1/3", "2/3", 0.6975], ["F", "6h", 0.8088, 0.6176, 0.25], ["F", "12k", 0.175, 0.35, 0.5498], ["F", "12k", 0.4749, 0.9498, 0.6465]], "relaxed_in": "r²SCAN+U (U = 2.4 eV on Ni)", "starting_structure": "a measured one from the Crystallography Open Database"}, "values": {"filled_shells": {"Cs 5p": {"electrons_per_atom": 6.0, "centre_eV": -5.43, "lower_mark_eV": -5.9, "upper_mark_eV": -3.8}, "Ni 3d": {"electrons_per_atom": 8.2, "centre_eV": -1.62, "lower_mark_eV": -4.5, "upper_mark_eV": -0.2}, "F 2p": {"electrons_per_atom": 5.8, "centre_eV": -2.39, "lower_mark_eV": -4.3, "upper_mark_eV": -0.9}}, "shares_within_0.3_eV_of_the_valence_band_top_percent": {"Ni 3d": 63, "F 2p": 36, "the rest": 1}, "shares_within_0.3_eV_of_the_conduction_band_bottom_percent": {"Ni 3d": 88, "F 2p": 9, "the rest": 2}, "shares_of_the_highest_filled_state_percent": {"Ni 3d": 68, "F 2p": 31, "the rest": 1}, "shares_of_the_lowest_empty_state_percent": {"Ni 3d": 88, "F 2p": 7, "the rest": 5}, "other_spins_edge_below_the_valence_band_top_eV": 0.18, "other_spins_edge_above_the_conduction_band_bottom_eV": 0.95, "top_and_bottom_have_opposite_spins": false}, "ground_state": {"method": "r²SCAN+U", "program": "our DFT code", "energy_above_hull_meV_per_atom": 1, "magnetic_order": "ferromagnetic", "kind_of_order_is_decided_in_this_method": false}, "notes_on_the_results": {"notes": ["The highest energy at which Cs 5p holds most of the states is −5.12 eV, and the next band begins 0.25 eV above that.", "The remaining notes are on the crystal's structure and ground state.", "The magnetic order is undecided, since the lowest states are too close to rank with confidence."]}, "run_times": {"this_property": ["Our DFT code, r²SCAN+U single point with density of states, 2 runs (50 atoms, 75 k-points, 363-point k-mesh for the density of states, spin-polarised): 4.3 to 6.1 min each on 16 vCPUs (Intel Xeon).", "Of these, the runs added for the analysis of the shells (methods run: r²SCAN+U) used 69 vCPU-minutes.", "Of these, the runs added for the analysis of the band edges (methods run: r²SCAN+U) used 98 vCPU-minutes.", "A calculation may also rest on runs that weren't added for it."]}}